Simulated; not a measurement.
{"formula": "NiPd4Al5", "space_group": "P4/mmm", "property": "relaxed structure and formation energy", "method": {"name": "r²SCAN", "program": "dft", "known_error": "On alloys and other crystals with few anions or none in our tests, it missed measured formation enthalpies by 0.05 eV per atom and volumes by 1.5% on average. Its competing phases and elements may have used any of our builds. Put on one zero, their energies agreed within 0.13 meV per atom in nine of ten, but about one magnetic run in fifty ended in another state."}, "notes": ["A learned potential took the relaxation's first steps, and DFT finished it. No distortion of lower symmetry was looked for, except any that an order of spins or orbitals brings, so the crystal may be unstable against one.", "The hull is built from a list of measured and predicted phases of these elements, in the same method. Most of those were relaxed by a learned potential and then loosely by DFT, which in a few left the potential's cell as it was.", "In our tests the cohesive energies of 22 transition metals missed by 0.4 eV per atom on average, and a compound carries its elements' errors in proportion.", "The states at the Fermi level are averaged over about 0.1 eV.", "A label such as Pd1 counts that element's sites, in the structure's order.", "The formation energy is relative to ferromagnetic fcc Ni, fcc Pd (ferromagnetic in r²SCAN, unlike the real metal; the moments lower that metal by about 10 meV per Pd atom) and fcc Al.", "Our list of phases has no other structure of this formula, so none was compared."], "values": {"formation_energy_eV_per_atom": -0.84, "energy_above_hull_meV_per_atom": 37, "cohesive_energy_eV_per_atom": 4.74, "band_gap_eV": 0.0, "states_at_fermi_level_per_eV_per_atom": 0.31, "unenhanced_sommerfeld_coefficient_mJ_per_K2_per_mol_of_atoms": 0.74, "density_g_per_cm3": 7.49, "volume_Å3_per_atom": 13.72, "magnetic_order": "none", "dimensions_of_bonding": 3, "is_polar": false, "nearest_neighbours_Å": {"Ni–Al": 2.52, "Pd–Al": 2.63}, "neighbours": {"Ni": "8 Al at 2.52 Å and 2 Pd at 2.93 Å", "Pd1": "8 Al (4 at 2.63 and 4 at 2.64 Å), 1 Ni at 2.93 Å and 4 Pd at 3.00 Å", "Pd2": "8 Al (4 at 2.63 and 4 at 2.64 Å) and 4 Pd at 3.00 Å", "Al1": "8 Pd at 2.64 Å and 4 Al at 3.00 Å", "Al2": "4 Ni at 2.52 Å, 4 Pd at 2.64 Å and 5 Al (1 at 2.72 and 4 at 3.00 Å)", "Al3": "8 Pd at 2.63 Å and 4 Al at 3.00 Å"}, "shortest_distances_of_other_pairs_Å": {"Ni–Ni": 3.0}, "lowest_mixture_of_other_formulas": [{"formula": "PdAl", "space_group": "P2_13", "share_of_atoms": 0.8, "formation_energy_eV_per_atom": -0.926, "structure_is_from": "the Materials Project"}, {"formula": "NiAl", "space_group": "Pm-3m", "share_of_atoms": 0.2, "formation_energy_eV_per_atom": -0.676, "structure_is_from": "the Materials Project"}], "energy_above_that_mixture_meV_per_atom": 37}, "structure": {"cell": {"a": 3.003, "c": 15.222}, "sites": [["Ni", "1a", 0, 0, 0], ["Pd", "2g", 0, 0, 0.1925], ["Pd", "2g", 0, 0, 0.3969], ["Al", "1d", 0.5, 0.5, 0.5], ["Al", "2h", 0.5, 0.5, 0.0894], ["Al", "2h", 0.5, 0.5, 0.295]], "relaxed_in": "r²SCAN", "before_relaxation": {"source": "a calculated one from the Alexandria database", "space_group": "P4/mmm", "cell": {"a": 3.047, "c": 15.183}, "sites": [["Ni", "1a", 0, 0, 0], ["Pd", "2g", 0, 0, 0.1928], ["Pd", "2g", 0, 0, 0.3971], ["Al", "1d", 0.5, 0.5, 0.5], ["Al", "2h", 0.5, 0.5, 0.09], ["Al", "2h", 0.5, 0.5, 0.2953]]}}, "notes_on_the_results": {"notes": ["The relaxed crystal is itself among the listed phases, one from Alexandria.", "No lower state came from starting with parallel or opposed spins."]}, "run_times": {"relaxation_and_ground_state": ["The learned potential PET-OMat, first guess at the structure, which DFT may not use (10 atoms): 9 s on 4 vCPUs (AMD EPYC).", "r²SCAN single point, 6 runs (10 atoms): from 9 s (288 k-points, light settings) to 29 s (676 k-points) on 4 vCPUs (AMD EPYC), summing to 1.7 min.", "r²SCAN single point, 4 runs (20 atoms, 144 k-points, spin-polarised, light settings): 11 to 14 s each on 16 vCPUs (AMD EPYC), summing to 48 s.", "r²SCAN relaxation (10 atoms, 288 k-points, 6 steps): 30 s on 4 vCPUs (AMD EPYC).", "r²SCAN relaxation (10 atoms, 676 k-points, 5 steps): 11 s on 16 vCPUs (AMD EPYC).", "r²SCAN single point with band energies (10 atoms, 324 k-points, bands at 169 k-points): 8 s on 16 vCPUs (AMD EPYC).", "Together these used 27 vCPU-minutes."]}}